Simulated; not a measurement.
{"material": "amorphous La₂O₃", "defect": "H in place of O", "method": "These results are calculated by density functional theory, in the hybrid HSE06 unless a key names another functional. The film is modelled by 6 periodic cells, with no surface, which were chosen from 9 for a low energy and a wide gap. First the learned potential PET-MAD-S 1.6 quenched them from the melt at about 400 K/ps, with springs to keep hot anions from pairing. r²SCAN then aged each by keeping whichever of over 100 local disturbances lowered it, and r²SCAN+rVV10 relaxed it to zero stress. Plain r²SCAN then relaxed its atoms once more. Each site is a random O atom of a cell. The film only relaxes about the defect, and isn't melted or annealed with it, so an impurity that was there during growth may be bonded otherwise. Our plane-wave PAW DFT code relaxed each charge at fixed volume and spin, first in r²SCAN (500 eV) from distorted starts and from the neighbouring charges' structures, and then in HSE06 (450 eV) from the best of those, at Γ. Spin–orbit coupling and zero-point motion are left out. Charged cells have Kumagai and Oba's correction, and vertical levels that of Gake et al., both in our own code, with the film's dielectric constants from perturbation theory in r²SCAN, at Γ in one to three of its cells.", "known_error": "In our tests, mostly on vacancies, H and main-group guests in oxides and nitrides, a site's thermodynamic level in HSE06 moved by 0.05 eV in VASP at the same structures (root mean square), by 0.2 in a cell four times as large, and by 0.2 with 60% more starts, which moved a mean of six sites by 0.1. Most hardly moved, and a few by 1 eV or more. Those starts moved HSE06's vertical levels by 0.4 eV, and formation energies in both HSE06 and r²SCAN by 0.2, apart from two sites in Si₃N₄. Where we compared them, HSE06's gaps of such cells lay from about 1.5 eV under measured ones (SiO₂ and AlN) to about 1 over (Nb₂O₅), so whether a level near an edge is in a real film's gap isn't settled.", "check_against_measurements": "In HSE06, eleven vertical levels in amorphous oxides were 0.9 eV from measured absorption, photoemission and detrapping energies (root mean square), which misses our bar of 0.6, though an absorption also has the attraction that these leave out. The error in a change was 1.2 eV, against 2.1 for predicting none. HSE06's thermodynamic levels in two silicate glasses failed against redox potentials in melts: under 80% of pairs were in order, and changes were worse than predicting none. A melt compensates each charge and these cells don't, and the errors follow the defect's charge, by about 1 eV for each unit.", "definitions": "A level is the Fermi level at which two relaxed charges are equal in energy, whatever barrier lies between them. A vertical level keeps the atoms of its first charge, and has no attraction between electron and hole. Each method's edges are its own highest filled and lowest empty levels of the same cell with nothing added. They can be tail states, and they and the film's own traps can lie on the miscoordinated atoms that a fast quench leaves. U is the level at which a charge gains an electron less that at which it loses one. It is given only at sites where every carrier is on or beside the defect, so its mean needn't be the difference of the mean levels. A carrier counts as spread if under about half of it lies in a sphere of 15 atoms' volume. So small a cell can't hold a shallow, hydrogen-like state. A state with no unpaired electron is spin-restricted. Each method has its own state of each charge, which is the lowest that it found, except that one with a spread carrier has to be 0.7 eV lower to count, and one with a carrier trapped elsewhere 0.5 eV. Charges that weren't tried can be lower, as the film itself can trap further carriers. A bond is any contact within 0.45 Å of the covalent radii's sum that no third atom bridges at over 80°. Formation energies have the Fermi level at the method's own valence edge, and exchange atoms with H₂ molecules and O₂ molecules. They leave out what the glass itself gained, where undoing the defect shows a gain. An atom's spin or share is that in its Voronoi cell.", "charges_tried": ["+1", "0", "−1"], "site": "6 of 6", "place_angstrom": [4.28, 4.15, 2.76], "bonds_of_the_O_that_was_there_in_r2scan": "La at 2.38, La at 2.43, La at 2.46, La at 2.48 Å", "the_host_cells_atoms_by_number_of_bonds_in_r2scan": {"La": {"5": 3, "6": 23, "7": 14, "8": 2}, "O": {"3": 3, "4": 44, "5": 16}}, "structure_before_relaxing_made_from_the_r2scan_host": {"lattice_angstrom": [[11.763, 0.133, 0.508], [0.148, 12.619, -0.641], [0.507, -0.644, 12.442]], "positions_angstrom": {"La1": [4.9, 6.65, 0.11], "La2": [3.25, 6.05, 3.95], "La3": [11.26, 0.66, 9.32], "La4": [10.27, 8.8, 2.62], "La5": [2.39, 3.33, 6.77], "La6": [8.41, 4.09, 10.87], "La7": [2.24, -0.14, 11.68], "La8": [8.56, 5.63, 2.0], "La9": [11.44, 1.19, 5.77], "La10": [11.15, 10.33, 11.17], "La11": [7.39, 9.09, 0.15], "La12": [10.57, 4.49, 8.13], "La13": [5.77, 4.69, 7.75], "La14": [5.37, 11.52, 13.13], "La15": [9.02, 0.75, 11.76], "La16": [5.88, 3.0, 1.33], "La17": [10.83, 2.67, 1.48], "La18": [8.22, 11.24, 5.18], "La19": [4.63, 0.29, 8.05], "La20": [3.09, 0.0, 4.68], "La21": [10.42, 10.08, 7.62], "La22": [5.29, 2.91, 4.64], "La23": [7.67, 7.21, 9.2], "La24": [2.41, 2.78, 2.23], "La25": [2.46, 9.59, 0.31], "La26": [1.73, 9.49, 4.25], "La27": [8.2, 12.56, 1.99], "La28": [4.46, 2.84, 10.71], "La29": [0.79, 7.15, 7.1], "La30": [11.17, 6.83, 11.3], "La31": [8.42, 7.64, 5.76], "La32": [1.03, 3.37, 10.28], "La33": [7.15, 10.84, 9.11], "La34": [8.69, 2.94, 4.54], "La35": [11.38, 5.59, 4.7], "La36": [5.13, 8.79, 6.54], "La37": [3.19, 6.36, 9.71], "La38": [1.31, 6.09, 0.81], "La39": [11.7, 11.97, 2.15], "La40": [7.97, 1.79, 7.76], "La41": [2.54, 10.24, 7.99], "La42": [5.28, 9.07, 2.79], "O43": [1.47, 4.91, 2.9], "O44": [10.33, 1.34, 3.71], "O45": [7.55, 0.8, 4.77], "O46": [3.27, 7.17, 1.8], "O47": [4.41, 1.22, 3.04], "O48": [1.11, 7.24, 4.57], "O49": [9.79, 9.48, 5.41], "O50": [9.73, 9.42, 0.28], "O51": [0.74, 4.85, 6.16], "O52": [6.69, 0.79, 0.65], "O53": [1.86, 7.25, 11.5], "O54": [3.02, 7.94, 7.86], "O55": [6.02, 2.31, 9.01], "O56": [9.95, 2.95, 6.5], "O57": [3.56, 10.74, 2.41], "O58": [0.97, 1.09, 1.41], "O59": [6.95, 3.37, 6.25], "O60": [11.13, 8.57, 9.47], "O61": [6.77, 7.31, 1.73], "O62": [8.06, 9.31, 7.71], "O63": [3.36, 11.28, 6.01], "O64": [6.32, 3.8, 12.03], "O65": [1.75, 2.03, 4.67], "O66": [10.68, 6.77, 1.2], "O67": [4.11, 1.57, 6.24], "O68": [8.5, 3.43, 0.53], "O69": [10.13, 4.22, 3.13], "O70": [8.18, 4.81, 8.68], "O71": [12.67, 11.51, 9.62], "O72": [6.72, 9.39, 4.86], "O73": [3.74, 2.07, 0.28], "O74": [3.93, 10.87, 11.56], "O75": [0.88, 9.51, 6.49], "O76": [3.46, 4.86, 11.63], "O77": [0.66, 9.4, 2.09], "O78": [10.22, 12.44, 6.68], "O79": [3.91, 8.33, 4.59], "O80": [7.13, 3.88, 3.13], "O81": [4.99, 10.53, 8.24], "O82": [9.38, 6.87, 3.82], "O83": [7.45, 9.13, 10.51], "O84": [1.0, 11.84, 3.81], "O85": [10.2, 6.61, 6.96], "O86": [9.74, 0.25, 0.97], "O87": [6.65, 10.83, 1.75], "O88": [8.63, 6.46, 11.32], "O89": [9.62, 11.54, 9.63], "O90": [4.85, 8.98, 0.29], "O91": [0.86, 3.81, 0.19], "O92": [3.5, 4.12, 8.79], "O93": [6.42, 6.92, 7.04], "O94": [0.72, 11.12, -0.45], "O95": [9.54, 11.03, 2.99], "O96": [9.22, 2.01, 9.71], "O97": [11.63, 1.48, 11.48], "O98": [3.16, 1.04, 9.76], "O99": [0.98, 5.73, 9.03], "O100": [10.74, 4.51, 10.67], "O101": [6.94, -0.33, 7.74], "O102": [5.66, 6.17, 9.94], "O103": [4.16, 4.63, 5.79], "O104": [12.28, 2.61, 8.56], "H105": [4.28, 4.15, 2.76]}}, "gap_in_hse06_ev": 4.62, "gap_in_r2scan_ev": 3.64, "levels": [{"charges": "+1/0", "above_valence_edge_in_hse06_ev": 3.89, "below_conduction_edge_in_hse06_ev": 0.74, "above_valence_edge_in_r2scan_ev": 3.15, "notes_on_hse06": ["Here a carrier lies mainly on the film's atoms beyond the defect's first neighbours at charge 0, in a trap that the film has anyway or that the defect made."]}, {"charges": "0/−1", "above_valence_edge_in_hse06_ev": 3.99, "below_conduction_edge_in_hse06_ev": 0.64, "above_valence_edge_in_r2scan_ev": 3.22, "notes_on_hse06": ["Here a carrier lies mainly on the film's atoms beyond the defect's first neighbours at charge 0 and −1, in a trap that the film has anyway or that the defect made."]}], "states_in_hse06": [{"charge": "+1", "unpaired_electrons": 0, "lowest_of_the_charges_tried_at_fermi_levels": "below 3.89 eV", "formation_energy_in_hse06_ev": 0.74, "formation_energy_in_r2scan_ev": 1.66, "correction_included_in_hse06_ev": 0.02, "bonds_of_the_added_H": "La at 2.45, La at 2.48, La at 2.52, La at 2.56 Å", "unpaired_electrons_tried_in_either_method": [0], "starts": {"HSE06": 1, "r²SCAN": 10}, "largest_force_ev_per_angstrom": 0.035, "relaxed_positions_of_atoms_that_moved_over_0.15_angstrom": {"La2": [3.21, 5.88, 4.16], "La3": [11.36, 0.85, 9.39], "La4": [10.48, 8.68, 2.82], "La6": [8.57, 4.19, 11.0], "La9": [11.41, 1.28, 5.61], "La10": [11.03, 10.43, 10.99], "La11": [7.5, 9.15, 0.3], "La13": [5.95, 4.75, 7.62], "La14": [5.43, 11.34, 13.39], "La15": [8.53, 0.74, 11.49], "La17": [10.69, 2.67, 1.29], "La18": [7.79, 11.0, 4.59], "La19": [4.64, 0.08, 8.09], "La21": [10.33, 10.36, 7.34], "La22": [5.42, 2.55, 4.76], "La23": [7.63, 7.31, 9.39], "La25": [2.42, 9.66, 0.15], "La26": [1.68, 9.46, 4.07], "La27": [8.35, 12.62, 1.82], "La28": [4.6, 2.74, 10.75], "La30": [11.24, 6.95, 11.39], "La32": [1.13, 3.51, 10.39], "La36": [4.99, 8.67, 6.55], "La40": [8.04, 1.3, 7.87], "La41": [2.38, 10.18, 7.9], "La42": [5.12, 8.82, 2.79], "O43": [1.6, 4.79, 2.92], "O44": [10.16, 1.3, 3.54], "O45": [7.32, 0.95, 4.4], "O46": [3.47, 6.95, 1.89], "O47": [4.24, 1.19, 3.09], "O48": [0.48, 7.49, 3.67], "O49": [9.52, 9.59, 5.31], "O50": [9.78, 9.48, 0.12], "O51": [1.51, 5.33, 5.79], "O52": [6.57, 0.79, 0.82], "O55": [6.59, 0.89, 9.73], "O56": [10.37, 3.41, 6.09], "O57": [3.57, 10.66, 2.6], "O59": [7.06, 3.01, 6.53], "O60": [11.28, 8.58, 9.49], "O62": [8.27, 9.15, 7.86], "O68": [8.41, 3.31, 0.44], "O70": [8.19, 4.96, 8.8], "O72": [6.56, 9.08, 4.84], "O73": [3.74, 2.41, 0.36], "O74": [3.93, 10.99, 11.79], "O75": [0.75, 9.48, 6.34], "O76": [3.43, 4.71, 11.54], "O77": [0.77, 9.61, 1.86], "O78": [10.33, 12.77, 6.68], "O79": [3.66, 8.18, 4.67], "O81": [4.92, 10.39, 8.23], "O82": [9.28, 6.81, 3.91], "O83": [7.53, 9.32, 10.68], "O85": [10.38, 6.4, 6.86], "O86": [9.55, 0.36, 0.59], "O87": [6.72, 10.76, 2.11], "O89": [9.53, 11.7, 9.36], "O91": [0.69, 3.99, 0.29], "O92": [3.91, 4.05, 8.69], "O94": [0.68, 11.16, -0.65], "O95": [9.62, 10.96, 2.8], "O96": [9.34, 2.21, 9.62], "O97": [11.99, 1.59, 11.45], "O98": [3.31, 1.02, 9.79], "O99": [1.07, 5.62, 8.89], "O100": [10.82, 4.63, 10.81], "O101": [6.96, -0.69, 7.31], "O102": [5.61, 6.38, 10.05], "O103": [4.43, 4.47, 5.73], "O104": [12.32, 2.78, 8.54], "H105": [4.31, 3.97, 2.94]}}, {"charge": "0", "unpaired_electrons": 1, "carriers": "some trapped elsewhere in the film", "lowest_of_the_charges_tried_at_fermi_levels": "above 3.89 eV and below 3.99 eV", "formation_energy_in_hse06_ev": 4.62, "formation_energy_in_r2scan_ev": 4.81, "bonds_of_the_added_H": "La at 2.48, La at 2.50, La at 2.53, La at 2.55 Å", "atoms_with_most_spin": [{"atom": "La33", "spin": 0.27, "from_the_added_atom_angstrom": 8.0, "bonds": "O at 2.25, O at 2.31, O at 2.32, O at 2.58, O at 2.82 Å"}, {"atom": "La15", "spin": 0.22, "from_the_added_atom_angstrom": 6.1, "bonds": "O at 2.34, O at 2.36, O at 2.38, O at 2.38, O at 2.50 Å"}, {"atom": "O55", "spin": 0.1, "from_the_added_atom_angstrom": 6.5, "bonds": "La at 2.33, La at 2.40, La at 2.47, La at 2.71 Å"}], "other_minima": [{"uncorrected_energy_over_this_in_hse06_ev": 0.08, "unpaired_electrons": 1}], "unpaired_electrons_tried_in_either_method": [1], "starts": {"HSE06": 3, "r²SCAN": 29}, "largest_force_ev_per_angstrom": 0.034, "relaxed_positions_of_atoms_that_moved_over_0.15_angstrom": {"La2": [3.19, 5.91, 4.15], "La4": [10.47, 8.67, 2.8], "La11": [7.49, 9.12, 0.31], "La13": [5.88, 4.58, 7.73], "La14": [5.47, 11.32, 13.37], "La15": [8.79, 0.59, 11.66], "La17": [10.76, 2.68, 1.32], "La18": [7.85, 11.04, 4.82], "La21": [10.34, 10.26, 7.48], "La22": [5.45, 2.65, 4.72], "La23": [7.61, 7.21, 9.39], "La26": [1.66, 9.48, 4.06], "La27": [8.35, 12.57, 1.98], "La33": [7.04, 10.67, 9.06], "La36": [5.0, 8.55, 6.62], "La40": [7.95, 1.52, 7.83], "La41": [2.44, 10.24, 7.85], "La42": [5.16, 8.87, 2.85], "O43": [1.6, 4.79, 2.91], "O44": [10.21, 1.3, 3.59], "O45": [7.42, 0.88, 4.63], "O46": [3.44, 7.01, 1.92], "O48": [0.48, 7.49, 3.65], "O49": [9.52, 9.56, 5.4], "O51": [1.48, 5.35, 5.79], "O52": [6.68, 0.71, 0.9], "O56": [10.4, 3.41, 6.09], "O57": [3.57, 10.68, 2.6], "O59": [7.16, 3.24, 6.32], "O62": [8.24, 9.1, 7.87], "O63": [3.26, 11.48, 6.11], "O68": [8.43, 3.27, 0.45], "O70": [8.27, 4.92, 8.77], "O72": [6.56, 9.13, 4.94], "O73": [3.74, 2.34, 0.34], "O74": [3.99, 10.95, 11.76], "O75": [0.79, 9.49, 6.34], "O77": [0.76, 9.61, 1.87], "O78": [10.33, 12.69, 6.71], "O79": [3.66, 8.2, 4.71], "O81": [4.91, 10.39, 8.19], "O82": [9.26, 6.8, 3.89], "O83": [7.45, 9.18, 10.69], "O85": [10.39, 6.43, 6.83], "O86": [9.69, 0.22, 0.78], "O87": [6.73, 10.75, 2.14], "O90": [4.87, 9.08, 0.44], "O91": [0.74, 3.97, 0.24], "O94": [0.78, 11.16, -0.59], "O95": [9.64, 10.94, 2.9], "O97": [11.87, 1.56, 11.45], "O101": [6.93, -0.53, 7.54], "O103": [4.38, 4.49, 5.73], "H105": [4.33, 4.04, 2.89]}}, {"charge": "−1", "unpaired_electrons": 2, "carriers": "some trapped elsewhere in the film", "lowest_of_the_charges_tried_at_fermi_levels": "above 3.99 eV", "formation_energy_in_hse06_ev": 8.61, "formation_energy_in_r2scan_ev": 8.03, "correction_included_in_hse06_ev": 0.06, "bonds_of_the_added_H": "La at 2.47, La at 2.48, La at 2.52, La at 2.56 Å", "atoms_with_most_spin": [{"atom": "La28", "spin": 0.22, "from_the_added_atom_angstrom": 4.7, "bonds": "O at 2.35, O at 2.37, O at 2.37, O at 2.47, O at 2.54 Å"}, {"atom": "La13", "spin": 0.21, "from_the_added_atom_angstrom": 5.0, "bonds": "O at 2.34, O at 2.35, O at 2.45, O at 2.51, O at 2.59, O at 2.96 Å"}, {"atom": "La3", "spin": 0.2, "from_the_added_atom_angstrom": 8.2, "bonds": "O at 2.29, O at 2.35, O at 2.37, O at 2.52, O at 2.56, O at 2.70 Å"}, {"atom": "La9", "spin": 0.15, "from_the_added_atom_angstrom": 5.9, "bonds": "O at 2.32, O at 2.34, O at 2.39, O at 2.45, O at 2.49 Å"}], "other_minima": [{"uncorrected_energy_over_this_in_hse06_ev": 0.2, "unpaired_electrons": 0}], "unpaired_electrons_tried_in_either_method": [0, 2], "starts": {"HSE06": 2, "r²SCAN": 31}, "largest_force_ev_per_angstrom": 0.012, "relaxed_positions_of_atoms_that_moved_over_0.15_angstrom": {"La2": [3.21, 5.83, 4.18], "La3": [11.43, 0.82, 9.32], "La4": [10.46, 8.65, 2.81], "La10": [11.1, 10.42, 10.98], "La11": [7.51, 9.14, 0.31], "La13": [5.92, 4.7, 7.64], "La14": [5.45, 11.32, 13.4], "La15": [8.61, 0.68, 11.47], "La17": [10.71, 2.66, 1.26], "La18": [7.78, 10.99, 4.61], "La19": [4.63, 0.05, 8.09], "La20": [2.98, -0.08, 4.8], "La21": [10.31, 10.33, 7.34], "La22": [5.45, 2.53, 4.74], "La23": [7.57, 7.32, 9.39], "La25": [2.43, 9.67, 0.16], "La26": [1.69, 9.41, 4.0], "La27": [8.37, 12.6, 1.83], "La32": [1.06, 3.55, 10.36], "La36": [4.96, 8.72, 6.53], "La39": [11.69, 11.94, 2.0], "La40": [7.98, 1.3, 7.91], "La41": [2.34, 10.25, 7.77], "La42": [5.13, 8.8, 2.8], "O43": [1.61, 4.77, 2.91], "O44": [10.18, 1.26, 3.53], "O45": [7.34, 0.91, 4.42], "O46": [3.45, 6.98, 1.89], "O47": [4.24, 1.14, 3.1], "O48": [0.49, 7.44, 3.6], "O49": [9.51, 9.55, 5.28], "O50": [9.79, 9.46, 0.08], "O51": [1.51, 5.3, 5.8], "O52": [6.62, 0.75, 0.83], "O55": [6.8, 0.5, 9.88], "O56": [10.42, 3.4, 6.06], "O57": [3.54, 10.61, 2.56], "O58": [0.88, 1.16, 1.28], "O59": [7.1, 3.06, 6.46], "O60": [11.26, 8.63, 9.4], "O62": [8.31, 9.11, 7.83], "O63": [3.59, 11.04, 5.92], "O67": [4.14, 1.45, 6.33], "O68": [8.39, 3.31, 0.4], "O70": [8.24, 5.09, 8.73], "O72": [6.57, 9.05, 4.84], "O73": [3.76, 2.41, 0.37], "O74": [3.96, 10.99, 11.8], "O75": [0.74, 9.46, 6.26], "O77": [0.75, 9.57, 1.83], "O78": [10.19, 12.76, 6.64], "O79": [3.66, 8.11, 4.66], "O81": [4.87, 10.39, 8.29], "O82": [9.26, 6.77, 3.9], "O83": [7.55, 9.32, 10.72], "O84": [0.94, 11.82, 3.67], "O85": [10.4, 6.4, 6.79], "O86": [9.62, 0.32, 0.62], "O87": [6.73, 10.74, 2.16], "O89": [9.68, 11.65, 9.37], "O90": [4.88, 9.08, 0.4], "O91": [0.64, 4.04, 0.26], "O92": [3.72, 4.13, 8.69], "O94": [0.74, 11.16, -0.63], "O95": [9.62, 10.92, 2.78], "O96": [9.33, 2.19, 9.57], "O97": [11.99, 1.59, 11.4], "O98": [3.4, 1.05, 9.8], "O100": [10.73, 4.63, 10.79], "O101": [6.89, -0.7, 7.3], "O102": [5.56, 6.37, 10.05], "O103": [4.41, 4.41, 5.73], "O104": [12.28, 2.89, 8.61], "H105": [4.33, 3.95, 2.93]}}]}